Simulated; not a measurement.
{"material": "HfO2 with Ca on 3.12% of the cation sites and compensating vacancies on 1.56% of the O sites, as a (001) film at -1% biaxial strain", "series": ["Fluorite oxides with 1 Ca on cation sites and 1 anion vacancy, in a cell of 32 formula units, as a (001) film at -1% strain: the host changes", "HfO2 with 1 X on cation sites and 1 anion vacancy, in a cell of 32 formula units, as a (001) film at -1% strain: the element X changes", "HfO2 with 1 Ca on cation sites and 1 anion vacancy, in a cell of 32 formula units, as a (001) film: the strain changes"], "method": "Plane-wave PAW DFT in our DFT code, with static nuclei, in a neutral periodic cell of 32 formula units, Hf31CaO63. Structures were searched with the learned potential PET-MAD, which also proposed the steps, and relaxed on r²SCAN+rVV10's forces at the k-point (¼, ¼, ¼). Values in r²SCAN, PBEsol and LDA are each relaxed again in that functional, on its own lattice, and HSE06's are single points on the r²SCAN+rVV10 structures. Energies, gaps and charges are taken on four k-points that include Γ, after a search for lower electronic states, which also tries spin in the main method, and in the others if the gap is narrow. A gap is between the last filled and the first empty level there, a defect's included. The smooth cutoff is centred at 570 eV, or 510 eV in HSE06. The film is a bulk cell with no surfaces, whose plane is held at this strain from the same composition's stress-free polar phase (positive is tensile). It can stretch and shear out of that plane. The polar phase's long axis is a, its polar and spacer layers alternate along b, and its polar axis is c. Space groups are those of the pure oxides. Each phase was tested for a plateau by relaxing its atoms further, towards 0.001 eV/Å, and then its cell if they moved, and any fall of over 0.5 meV per formula unit was kept. The cations are in one fixed quasi-random arrangement. Coordinations are Hoppe's effective ones, with their weighted bond lengths. PET-MAD tried each compensating vacancy or guest anion on each site in turn, separately in each stress-free phase. The search for the tetragonal phase leans against forms in which Hf and Zr lose their eighth bond, and of two searches for a sevenfold phase, one that keeps it whole is preferred to one that half collapses. Each rival phase is clamped to the same plane, in the lowest of the orientations that fit it best. The polar phase has the film's named orientation, and is listed again in its own lowest one, which is the fair match for its rivals. Lattices are in the first one's axes. The orientations that are tried follow the pure phase's shape and symmetry, so with dopants or vacancies an untried one can lie lower. The other methods keep the main one's orientations, which needn't be their lowest, as the functionals differ in how far they favour a denser one. A phase that wasn't found may last in an orientation that fits less well. Two cells' levels are lined up by the mean electrostatic potential at their O atoms. There is no vibrational, surface or interface energy.", "known_errors": ["The checks against measurements give mean differences, for r²SCAN+rVV10 unless another method is named. Our marks were set beforehand. A value's is in brackets, and changes between compositions or stresses have to be within 50% of their size, with 80% going the right way.", "The polar phase's lattice constants, against measured ones of HfO2 with Ce, Y or Zr and of ZrO2: 0.6% off on 16 values (mark 1%). This met our marks.", "The HSE06 gap, against a film of Hf0.5Zr0.5O2: 6% too high on 1 value (mark 10%). This met our marks.", "The tetragonal phase's energy over the monoclinic's at 0 K, against the heats of that change in hot HfO2 and ZrO2: 28% too high on 2 values (mark 30%); the change is 98% off. This missed our marks.", "Whether the dopants with which one lab found a high remanent polarisation (Y, La, Sr, Ba, Nd, Sm and Er) favour polar over monoclinic HfO2, at 6.25%, more than those with a low one (Al, Ga, In, Mg, Co and Ni): 42 of 42 pairs go the right way. This met our marks. The order within either group wasn't tested.", "Which way HfO2's phases move with more Y, Sr, Ba, Mg or Ce, against experiment: 5 of 6 go the right way. This met our marks. The wrong one is Mg's.", "Other dopants weren't checked, nor the effects of vacancies or strain.", "VASP's r²SCAN+rVV10 differs by 6% on 23 energies (of 36 meV per formula unit on average).", "In undoped crystals, on 33 energies (of 47 meV per formula unit on average), the differences from the RPA are 6% for r²SCAN+rVV10, 33% for r²SCAN, 13% for PBEsol, 35% for LDA and 50% for HSE06.", "A doped cell's stress-free phases are searched twice, the second time harder. So a lower form may remain.", "Another quasi-random arrangement of the dopants changed 84 energies between phases by 24% on average, and 28 meV per formula unit at most."], "energy_over_the_polar_phase_meV_per_formula_unit": {"monoclinic (P2₁/c)": {"r²SCAN+rVV10": -28.6, "r²SCAN": -43.9, "PBEsol": -43.7, "LDA": -32.8, "HSE06": -48.6, "methods_agree_on_the_sign": "yes"}, "antipolar orthorhombic (Pbca)": {"r²SCAN+rVV10": -23.0, "r²SCAN": -20.2, "PBEsol": -19.7, "LDA": -20.9, "HSE06": -19.9, "methods_agree_on_the_sign": "yes"}, "tetragonal (P4₂/nmc)": {"r²SCAN+rVV10": 61.5, "r²SCAN": 56.0, "PBEsol": 56.7, "LDA": 48.4, "HSE06": 56.5, "methods_agree_on_the_sign": "yes"}, "best-oriented polar": {"r²SCAN+rVV10": 0.0, "r²SCAN": 0.0, "PBEsol": 0.0, "LDA": 0.0, "HSE06": 0.0, "methods_agree_on_the_sign": "too close to tell"}}, "lowest_of_these": {"r²SCAN+rVV10": "monoclinic", "r²SCAN": "monoclinic", "PBEsol": "monoclinic", "LDA": "monoclinic", "HSE06": "monoclinic"}, "changes": {"from": "HfO2 with Ca on 3.12% of the cation sites and compensating vacancies on 1.56% of the O sites, as a (001) film at 0% biaxial strain", "the monoclinic (P2₁/c) phase's energy over that of the polar phase in the film's named orientation, in meV per formula unit": {"r²SCAN+rVV10": 3.5, "r²SCAN": 2.6, "PBEsol": 3.7, "LDA": 4.5, "HSE06": 3.0, "methods_agree_on_the_sign": "yes"}, "the antipolar orthorhombic (Pbca) phase's energy over that of the polar phase in the film's named orientation, in meV per formula unit": {"r²SCAN+rVV10": -6.6, "r²SCAN": -7.0, "PBEsol": -6.1, "LDA": -5.8, "HSE06": -6.9, "methods_agree_on_the_sign": "yes"}, "the tetragonal (P4₂/nmc) phase's energy over that of the polar phase in the film's named orientation, in meV per formula unit": {"r²SCAN+rVV10": -3.0, "r²SCAN": -6.7, "PBEsol": -3.7, "LDA": -7.8, "HSE06": -4.1, "methods_agree_on_the_sign": "yes", "note": "The other case's record lists a doubt on this."}, "the best-oriented polar phase's energy over that of the polar phase in the film's named orientation, in meV per formula unit": {"r²SCAN+rVV10": 0.0, "r²SCAN": 0.0, "PBEsol": 0.0, "LDA": 0.0, "HSE06": 0.0, "methods_agree_on_the_sign": "too close to tell"}, "the polar phase's gap, in eV": {"r²SCAN+rVV10": 0.02, "r²SCAN": 0.02, "PBEsol": 0.02, "LDA": 0.02, "HSE06": 0.02, "methods_agree_on_the_sign": "too close to tell"}, "the polar phase's last filled and first empty levels, in eV": {"HSE06": [0.01, 0.03]}}, "phases": {"polar orthorhombic (Pca2₁)": {"search": "PET-MAD relaxed 17 starts, of which 17 kept this phase, and r²SCAN+rVV10 refined 1.", "r²SCAN+rVV10": {"a_b_c_A": [5.183, 4.971, 5.096], "volume_per_cation_site_A3": 32.83, "by_element": {"Ca": {"coordination": 5.9, "bond_A": 2.281, "bader_charge_e": 1.57}, "Hf": {"coordination": 6.7, "bond_A": 2.121, "bader_charge_e": 2.73}, "O": {"coordination": 3.4, "bond_A": 2.121, "bader_charge_e": -1.37}}, "mean_anion_shifts_from_fluorite_A": {"tetragonal_along_a": 0.335, "polar_along_c": 0.283, "antipolar_along_c": 0.283}, "mean_stress_in_the_plane_GPa": -4.9, "rms_shift_from_the_pure_phase_A": 0.09}, "r²SCAN": {"a_b_c_A": [5.198, 4.983, 5.111]}, "PBEsol": {"a_b_c_A": [5.18, 4.971, 5.096], "angles_deg": [89.9, 90.1, 90.0]}, "LDA": {"a_b_c_A": [5.133, 4.931, 5.052], "angles_deg": [89.9, 90.1, 90.0]}, "gap_eV": {"r²SCAN+rVV10": 4.06, "r²SCAN": 4.15, "PBEsol": 3.66, "LDA": 3.61, "HSE06": 5.23}, "lowest_sites_found": [{"what": "anion vacancy", "bonded_sites": ["Ca", "Hf", "Hf"], "nearest_dopant_A": 2.0}]}, "monoclinic (P2₁/c)": {"search": "PET-MAD relaxed 20 starts, of which 20 kept this phase, and r²SCAN+rVV10 refined 4.", "r²SCAN+rVV10": {"a_b_c_A": [5.183, 4.971, 5.301], "angles_deg": [98.4, 90.0, 90.0], "volume_per_cation_site_A3": 33.78, "by_element": {"Ca": {"coordination": 5.8, "bond_A": 2.254, "bader_charge_e": 1.57}, "Hf": {"coordination": 6.6, "bond_A": 2.113, "bader_charge_e": 2.71}, "O": {"coordination": 3.4, "bond_A": 2.116, "bader_charge_e": -1.36}}, "mean_stress_in_the_plane_GPa": -5.4}, "r²SCAN": {"a_b_c_A": [5.198, 4.983, 5.329], "angles_deg": [98.5, 90.0, 90.0]}, "PBEsol": {"a_b_c_A": [5.18, 4.971, 5.315], "angles_deg": [98.7, 90.0, 90.0]}, "LDA": {"a_b_c_A": [5.133, 4.931, 5.268], "angles_deg": [98.7, 90.0, 90.0]}, "gap_eV": {"r²SCAN+rVV10": 4.28, "r²SCAN": 4.39, "PBEsol": 3.87, "LDA": 3.78, "HSE06": 5.45}, "last_filled_and_first_empty_levels'_shifts_from_the_polar_phase_eV": {"HSE06": [-0.06, 0.15]}, "lowest_sites_found": [{"what": "anion vacancy", "bonded_sites": ["Ca", "Hf", "Hf"], "nearest_dopant_A": 2.0}]}, "antipolar orthorhombic (Pbca)": {"search": "PET-MAD relaxed 19 starts, of which 19 kept this phase, and r²SCAN+rVV10 refined 2.", "r²SCAN+rVV10": {"a_b_c_A": [5.183, 4.971, 5.092], "volume_per_cation_site_A3": 32.8, "by_element": {"Ca": {"coordination": 6.0, "bond_A": 2.29, "bader_charge_e": 1.58}, "Hf": {"coordination": 6.7, "bond_A": 2.124, "bader_charge_e": 2.73}, "O": {"coordination": 3.4, "bond_A": 2.125, "bader_charge_e": -1.37}}, "mean_stress_in_the_plane_GPa": -3.3}, "r²SCAN": {"a_b_c_A": [5.198, 4.983, 5.106]}, "PBEsol": {"a_b_c_A": [5.18, 4.971, 5.091], "angles_deg": [89.9, 89.9, 90.0]}, "LDA": {"a_b_c_A": [5.133, 4.931, 5.048], "angles_deg": [89.9, 89.9, 90.0]}, "gap_eV": {"r²SCAN+rVV10": 4.27, "r²SCAN": 4.39, "PBEsol": 3.85, "LDA": 3.76, "HSE06": 5.43}, "last_filled_and_first_empty_levels'_shifts_from_the_polar_phase_eV": {"HSE06": [-0.1, 0.1]}, "lowest_sites_found": [{"what": "anion vacancy", "bonded_sites": ["Ca", "Hf", "Hf"], "nearest_dopant_A": 2.0}]}, "tetragonal (P4₂/nmc)": {"search": "PET-MAD relaxed 18 starts, of which 17 kept this phase, and r²SCAN+rVV10 refined 1.", "r²SCAN+rVV10": {"a_b_c_A": [5.183, 4.971, 5.08], "angles_deg": [89.6, 90.1, 90.0], "volume_per_cation_site_A3": 32.72, "by_element": {"Ca": {"coordination": 6.7, "bond_A": 2.314, "bader_charge_e": 1.58}, "Hf": {"coordination": 6.6, "bond_A": 2.129, "bader_charge_e": 2.73}, "O": {"coordination": 3.3, "bond_A": 2.133, "bader_charge_e": -1.37}}, "mean_stress_in_the_plane_GPa": -3.9, "rms_shift_from_the_pure_phase_A": 0.13, "share_of_Hf_and_Zr_with_eight_bonds_of_those_that_vacancies_allow": 1.0}, "r²SCAN": {"a_b_c_A": [5.198, 4.983, 5.13], "angles_deg": [91.6, 90.3, 90.0]}, "PBEsol": {"a_b_c_A": [5.18, 4.971, 5.077], "angles_deg": [89.6, 90.0, 90.0]}, "LDA": {"a_b_c_A": [5.133, 4.931, 5.03], "angles_deg": [89.6, 90.1, 90.0]}, "gap_eV": {"r²SCAN+rVV10": 4.64, "r²SCAN": 4.8, "PBEsol": 4.15, "LDA": 4.11, "HSE06": 5.81}, "last_filled_and_first_empty_levels'_shifts_from_the_polar_phase_eV": {"HSE06": [-0.03, 0.55]}, "lowest_sites_found": [{"what": "anion vacancy", "bonded_sites": ["Ca", "Hf", "Hf", "Hf"], "nearest_dopant_A": 2.0}]}, "non-polar orthorhombic (Pbcn)": {"search": "PET-MAD relaxed 17 starts, of which 17 kept this phase, and r²SCAN+rVV10 refined 1.", "not_found": "In r²SCAN+rVV10 it relaxed to a structure nearer to the monoclinic phase. It ended 0.15 Å rms from the pure monoclinic phase, with 0 atoms over 0.7 Å from its sites, and 23% of the way to the tetragonal phase. That end lies at -1.3 meV per formula unit from the polar phase."}, "best-oriented polar": {"search": "PET-MAD relaxed 20 starts, of which 20 kept this phase, and r²SCAN+rVV10 refined 3.", "r²SCAN+rVV10": {"a_b_c_A": [5.183, 4.971, 5.096], "volume_per_cation_site_A3": 32.83, "by_element": {"Ca": {"coordination": 5.9, "bond_A": 2.281, "bader_charge_e": 1.57}, "Hf": {"coordination": 6.7, "bond_A": 2.121, "bader_charge_e": 2.73}, "O": {"coordination": 3.4, "bond_A": 2.121, "bader_charge_e": -1.37}}, "mean_stress_in_the_plane_GPa": -4.9}, "r²SCAN": {"a_b_c_A": [5.198, 4.983, 5.111]}, "PBEsol": {"a_b_c_A": [5.18, 4.971, 5.096], "angles_deg": [89.9, 90.1, 90.0]}, "LDA": {"a_b_c_A": [5.133, 4.931, 5.052], "angles_deg": [89.9, 90.1, 90.0]}, "gap_eV": {"r²SCAN+rVV10": 4.06, "r²SCAN": 4.15, "PBEsol": 3.66, "LDA": 3.61, "HSE06": 5.23}, "last_filled_and_first_empty_levels'_shifts_from_the_polar_phase_eV": {"HSE06": [0.0, 0.0]}}}, "r²SCAN+rVV10_structure_of_the_polar_phase": {"cell_A": [[10.366, 0.0, 0.0], [0.0, 9.942, 0.0], [-0.016, 0.016, 10.193]], "fractional_positions": {"Ca": "0.0115 0.0062 0.0058", "Hf": "0.0183 0.0100 0.4976; 0.9853 0.2405 0.2474; 0.9851 0.2401 0.7501; 0.0163 0.5138 0.0021; 0.0186 0.5056 0.4967; 0.9846 0.7410 0.2538; 0.9903 0.7333 0.7325; 0.2329 0.0114 0.2506; 0.2314 0.0102 0.7517; 0.2634 0.2386 0.9985; 0.2673 0.2398 0.4998; 0.2343 0.5103 0.2487; 0.2344 0.5070 0.7517; 0.2677 0.7441 0.9989; 0.2700 0.7429 0.5000; 0.5181 0.0115 0.9992; 0.5184 0.0110 0.4993; 0.4826 0.2412 0.2494; 0.4836 0.2396 0.7491; 0.5113 0.5054 0.0013; 0.5173 0.5090 0.5018; 0.4819 0.7422 0.2515; 0.4837 0.7421 0.7499; 0.7361 0.0141 0.2466; 0.7366 0.0120 0.7469; 0.7681 0.2418 0.9992; 0.7687 0.2410 0.4994; 0.7336 0.5066 0.2535; 0.7343 0.5088 0.7542; 0.7488 0.7367 0.0110; 0.7652 0.7420 0.5018", "O": "0.1346 0.1514 0.1293; 0.1201 0.1487 0.3759; 0.1314 0.1454 0.6227; 0.1265 0.1574 0.8692; 0.0650 0.4163 0.1813; 0.1861 0.4112 0.4301; 0.0672 0.4123 0.6796; 0.1857 0.4170 0.9360; 0.1307 0.6521 0.1237; 0.1204 0.6464 0.3749; 0.1345 0.6445 0.6214; 0.1131 0.6481 0.8719; 0.0693 0.9111 0.2056; 0.1896 0.9153 0.4398; 0.0632 0.9120 0.6834; 0.1827 0.9023 0.9213; 0.3833 0.1037 0.1232; 0.3706 0.1045 0.3750; 0.3829 0.1040 0.6245; 0.3706 0.1011 0.8748; 0.3170 0.3404 0.1821; 0.4363 0.3385 0.4334; 0.3166 0.3390 0.6816; 0.4338 0.3374 0.9296; 0.3813 0.6043 0.1263; 0.3694 0.6042 0.3755; 0.3833 0.6038 0.6259; 0.3659 0.6058 0.8755; 0.3189 0.8417 0.1795; 0.4368 0.8401 0.4303; 0.3174 0.8389 0.6811; 0.4404 0.8388 0.9324; 0.6298 0.1483 0.1234; 0.6208 0.1468 0.3730; 0.6322 0.1481 0.6233; 0.6182 0.1458 0.8742; 0.5655 0.4108 0.1824; 0.6848 0.4116 0.4328; 0.5680 0.4129 0.6853; 0.6858 0.4169 0.9348; 0.6269 0.6430 0.1308; 0.6180 0.6475 0.3783; 0.6344 0.6461 0.6293; 0.6128 0.6443 0.8788; 0.5737 0.9067 0.1757; 0.6868 0.9117 0.4288; 0.5684 0.9113 0.6799; 0.6999 0.9124 0.9297; 0.8742 0.1146 0.1292; 0.8711 0.1029 0.3749; 0.8830 0.1047 0.6224; 0.8642 0.1138 0.8688; 0.8179 0.3445 0.1797; 0.9347 0.3388 0.4289; 0.8157 0.3415 0.6788; 0.9304 0.3520 0.9238; 0.8775 0.6063 0.1250; 0.8676 0.6049 0.3761; 0.8829 0.5996 0.6243; 0.8697 0.6417 0.8786; 0.8266 0.8475 0.1663; 0.9359 0.8349 0.4376; 0.8203 0.8395 0.6841"}}, "notes_on_the_results": {"doubts": ["Of the Hf and Zr that could have eight bonds in the tetragonal cell, fewer keep them in r²SCAN (29%) than in r²SCAN+rVV10 (100%). So that cell has distorted there, and part of the difference between the functionals is one of structure."]}, "run_times": ["one phase's search with PET-MAD, and its r²SCAN+rVV10 relaxations in our DFT code, 10 runs (95 atoms): 480 to 2,834 s each on 4 vCPUs (AMD EPYC).", "tighter r²SCAN+rVV10 relaxations of the phases in our DFT code, 6 runs (95 atoms): 69 to 139 s each on 8 vCPUs (AMD EPYC, Intel Xeon).", "one phase's r²SCAN+rVV10 relaxations in our DFT code as a clamped film, with starts and steps from PET-MAD, 6 runs (95 atoms): 104 to 381 s each on 8 vCPUs (AMD EPYC, Intel Xeon).", "r²SCAN+rVV10 single points in our DFT code, with a search for lower electronic states and Bader charges (95 atoms): 2,882 s on 8 vCPUs (Intel Xeon).", "the phases, bands and saddle relaxed again in r²SCAN, in our DFT code, with steps from PET-MAD (95 atoms): 2,301 s on 8 vCPUs (Intel Xeon).", "tighter r²SCAN relaxations of the phases in our DFT code (95 atoms): 287 s on 8 vCPUs (AMD EPYC).", "r²SCAN single points in our DFT code, with a search for lower electronic states (95 atoms): 1,004 s on 8 vCPUs (AMD EPYC).", "the phases, bands and saddle relaxed again in PBEsol, in our DFT code, with steps from PET-MAD (95 atoms): 3,839 s on 8 vCPUs (Intel Xeon).", "tighter PBEsol relaxations of the phases in our DFT code (95 atoms): 310 s on 8 vCPUs (Intel Xeon).", "PBEsol single points in our DFT code, with a search for lower electronic states (95 atoms): 526 s on 8 vCPUs (Intel Xeon).", "the phases, bands and saddle relaxed again in LDA, in our DFT code, with steps from PET-MAD (95 atoms): 2,316 s on 8 vCPUs (Intel Xeon).", "tighter LDA relaxations of the phases in our DFT code (95 atoms): 219 s on 8 vCPUs (Intel Xeon).", "LDA single points in our DFT code, with a search for lower electronic states (95 atoms): 241 s on 8 vCPUs (Intel Xeon).", "HSE06 single points in our DFT code, with a search for lower electronic states (95 atoms): 4,258 s on 16 vCPUs (Intel Xeon)."]}